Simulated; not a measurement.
{"material": "amorphous SiO₂/largely crystalline HfO₂ with an oxide layer of 75% Li and 25% Ta", "family": "dipole layers between amorphous silica and largely crystalline hafnia", "design": {"dopant": "Ta", "codopant": "Li", "share": 75}, "added_cations_1e14_per_cm2": {"Li": 5.44, "Ta": 1.81}, "method": "Learned potentials made this structure. NEP89 quenched the two films, and PET-MAD relaxed them, and then, with every mass set to 25 u, melted the middle of the stack at 5000 K, held it at 3200 K for 4.5 ps, cooled it to 1400 K in 9 ps and then to 100 K, and relaxed it. r²SCAN at 500 eV (PAW, Γ point, dipole correction) then relaxed it for up to 12 steps, towards 0.12 eV/Å. Atoms tagged 0 stayed where the potentials put them, and those tagged 2 moved as one body. The undoped stacks' and crystalline oxides' values were calculated beforehand in the DFT code, with the same PAW files. A threshold shift is the vacuum step of a blank, which is the same stack with a layer of HfO₂, less this stack's.", "check_against_measurements": "This method missed its check: for six elements, differences between mean shifts were 0.32 V off, where 0.25 was allowed and predicting no change gives 0.44. That supports a large change's direction, and not its size. The other quantities are unchecked. No measured shift was compared for Li.", "limits": "There is no silicon channel, gate metal or fixed charge, and the layer was put at the interface by hand. The potentials have no explicit long-range electrostatics. PET-MAD's energies favour large dipoles more than r²SCAN's do, so it probably exaggerates differences between layers. The slab's free faces can set its gap. The melt's height is fixed by an assumed volume for each oxide, which the added thickness mostly repeats.", "note": "This is one small glass. Its step scatters from glass to glass by 0.6 to 1.2 V, depending on the layer, so only the mean of many is a prediction. A state's shares are as the DFT code divides it among the atoms, and another division would give other shares.", "zero_of_the_shifts": "The blank only adds HfO₂ to HfO₂, which should shift nothing, yet its vacuum step lies 0.26 ± 0.05 V from that of the stack with no layer, for an unknown cause. So the zero of these shifts is unsure by about that much, and those from the blank were mostly more negative than the measured ones.", "threshold_shift_of_all_cells_V": {"mean": -0.899, "standard_error": 0.077, "cells": 127, "mean_from_the_stack_with_no_layer": -0.644}, "r2SCAN": {"vacuum_step_hafnia_less_silica_eV": -0.117, "slab_gap_eV": 3.981, "highest_filled_state_shares": {"Si": 0.0, "O": 0.95, "Hf": 0.04, "Ta": 0.0, "Li": 0.01}, "lowest_empty_state_shares": {"Si": 0.21, "O": 0.67, "Hf": 0.05, "Ta": 0.02, "Li": 0.05}, "threshold_shift_V": -1.815, "largest_force_left_eV_per_angstrom": 0.108, "dopants": {"Li": {"effective_coordination_number": 2.63, "oxygen_bond_angstrom": 1.919, "share_of_its_oxygens_on_Si": 0.19, "share_of_its_oxygens_on_Hf": 0.94}, "Ta": {"effective_coordination_number": 5.62, "oxygen_bond_angstrom": 1.966, "share_of_its_oxygens_on_Si": 0.08, "share_of_its_oxygens_on_Hf": 0.92}}, "Si_O_Si_bridges": 46, "oxygens_on_one_Si": 4, "O_O_bonds": 0}, "structure_from_the_learned_potentials": {"cell_angstrom": [10.5, 10.5, 28.0], "elements": "Si O O O O Si Si O O O Si O Si O O Si Si O Si Si O O O O O O O Si O O Si O O O O O O O Si O Si Si O O Si O Si O O O O Si O O O O Si O O O Si O O Si O O Si O O Si Si Si O Hf Hf O O O O O O O O Hf O Hf O O O O O Hf O Hf O Hf O O O O O Hf Hf O O Hf Hf O O O O O Hf Hf O O O O Hf Hf O O O O Hf Hf O O O O Hf Hf O O Hf Hf O Hf Hf O O O Hf O O Ta Ta O Li Li O O O Li Li O O O Li Li", "tags": "0000010110110111001010101011001011000011011001010110110111100001101001002212221211111122212121211221211122121112221111221221121112222221122122111111111111111111", "positions_angstrom": [[2.89, 8.423, 5.773], [7.888, 6.806, 6.122], [8.286, 2.009, 7.1], [9.665, 8.575, 5.625], [4.387, 8.602, 5.198], [8.817, 2.631, 11.324], [6.776, 9.222, 8.655], [4.215, 3.72, 9.512], [0.745, 4.273, 13.008], [8.072, 8.752, 7.791], [9.681, 7.846, 12.615], [9.621, 6.31, 13.154], [1.938, 3.24, 6.84], [5.768, 2.065, 10.542], [10.002, 5.401, 10.772], [8.677, 5.12, 9.831], [1.843, 8.073, 8.314], [3.144, 2.26, 6.361], [7.007, 7.411, 11.061], [1.388, 6.0, 6.315], [3.798, 8.897, 16.938], [4.971, 0.527, 5.608], [0.731, 8.067, 12.061], [1.742, 9.541, 5.416], [8.497, 3.49, 9.97], [8.966, 5.626, 8.31], [6.385, 8.099, 9.74], [9.94, 4.947, 12.354], [0.643, 9.047, 7.773], [0.4, 2.81, 6.536], [0.68, 1.215, 10.037], [2.182, 4.626, 6.077], [3.243, 9.084, 11.906], [7.427, 5.906, 10.586], [7.006, 9.18, 5.363], [5.868, 2.868, 6.052], [1.496, 6.551, 7.847], [10.315, 5.756, 6.018], [1.789, 8.925, 11.157], [7.106, 0.04, 9.539], [8.16, 8.385, 6.197], [6.607, 0.751, 10.905], [7.88, 1.366, 11.692], [10.125, 0.452, 6.146], [8.85, 5.644, 6.686], [2.18, 1.864, 10.191], [0.329, 9.528, 6.235], [2.159, 8.055, 9.862], [4.987, 1.571, 8.112], [10.307, 2.003, 11.164], [2.921, 5.776, 13.466], [9.874, 1.693, 7.117], [0.97, 10.22, 10.621], [5.689, 10.269, 11.79], [2.157, 7.042, 5.338], [5.789, 7.705, 12.191], [4.815, 9.069, 12.444], [2.404, 4.362, 11.107], [8.405, 8.092, 11.609], [5.635, 9.435, 7.528], [4.702, 1.822, 6.519], [6.578, 3.609, 8.414], [3.113, 8.473, 7.39], [2.359, 4.464, 12.737], [9.601, 8.784, 13.886], [1.97, 3.516, 8.425], [2.68, 3.39, 9.854], [10.328, 1.296, 8.602], [8.047, 4.34, 6.222], [5.42, 2.751, 9.142], [7.188, 3.207, 6.944], [5.518, 9.542, 5.915], [3.482, 2.068, 20.974], [10.482, 0.598, 22.368], [10.445, 9.852, 18.64], [6.978, 2.068, 20.979], [5.227, 4.555, 22.744], [5.233, 6.996, 22.795], [5.148, 0.738, 18.784], [5.234, 9.805, 22.74], [8.798, 3.795, 12.464], [8.608, 2.864, 14.939], [9.02, 5.822, 18.345], [3.524, 10.12, 18.675], [3.9, 6.525, 18.394], [10.468, 4.5, 18.666], [10.479, 4.596, 20.787], [10.476, 7.319, 20.982], [10.487, 9.847, 20.783], [6.932, 0.934, 16.928], [1.734, 9.802, 22.738], [3.29, 4.654, 18.601], [3.479, 4.596, 20.789], [3.093, 9.873, 15.254], [10.48, 2.07, 20.981], [7.134, 4.574, 18.725], [10.003, 8.619, 16.83], [3.48, 7.317, 20.985], [8.728, 4.555, 22.743], [5.235, 8.695, 19.092], [6.984, 7.315, 20.976], [1.758, 2.067, 17.422], [8.386, 7.335, 17.227], [1.784, 3.296, 19.147], [1.734, 1.744, 22.791], [3.483, 0.598, 22.366], [4.22, 4.51, 14.932], [8.726, 7.0, 22.802], [8.831, 0.635, 18.56], [7.935, 6.159, 15.665], [6.796, 8.724, 16.948], [3.486, 9.842, 20.784], [6.98, 5.849, 22.371], [8.728, 3.185, 21.269], [1.418, 0.384, 14.438], [8.873, 0.269, 15.286], [1.491, 5.67, 18.248], [0.002, 3.102, 17.171], [6.979, 0.6, 22.37], [8.73, 8.435, 21.267], [1.793, 0.728, 18.902], [1.728, 4.552, 22.743], [8.734, 9.808, 22.735], [5.234, 3.797, 18.983], [7.287, 4.26, 15.171], [1.729, 8.433, 21.267], [8.699, 8.613, 19.074], [1.7, 8.708, 19.084], [5.851, 4.976, 13.866], [5.228, 1.748, 22.797], [5.229, 3.188, 21.269], [5.233, 8.433, 21.268], [1.724, 6.994, 22.797], [6.98, 9.845, 20.786], [10.475, 5.848, 22.373], [6.921, 10.212, 18.566], [8.737, 3.414, 19.275], [1.731, 3.186, 21.267], [3.477, 5.847, 22.374], [7.556, 3.581, 17.094], [8.728, 1.748, 22.796], [6.981, 4.593, 20.788], [8.754, 1.852, 16.689], [5.519, 3.31, 15.698], [0.35, 0.544, 16.855], [5.122, 7.466, 17.381], [10.478, 9.805, 15.291], [3.202, 0.82, 16.646], [1.444, 2.108, 13.693], [2.034, 7.355, 17.877], [6.597, 6.414, 18.069], [1.67, 8.517, 15.243], [3.041, 3.271, 13.609], [5.481, 2.159, 17.272], [5.879, 6.783, 14.198], [4.735, 6.427, 15.818], [4.657, 9.312, 14.034], [3.06, 3.712, 16.813], [1.846, 7.166, 13.975], [7.091, 10.182, 15.58]]}, "structure_after_r2SCAN": {"cell_angstrom": [10.5, 10.5, 28.0], "elements": "Si O O O O Si Si O O O Si O Si O O Si Si O Si Si O O O O O O O Si O O Si O O O O O O O Si O Si Si O O Si O Si O O O O Si O O O O Si O O O Si O O Si O O Si O O Si Si Si O Hf Hf O O O O O O O O Hf O Hf O O O O O Hf O Hf O Hf O O O O O Hf Hf O O Hf Hf O O O O O Hf Hf O O O O Hf Hf O O O O Hf Hf O O O O Hf Hf O O Hf Hf O Hf Hf O O O Hf O O Ta Ta O Li Li O O O Li Li O O O Li Li", "tags": "0000010110110111001010101011001011000011011001010110110111100001101001002212221211111122212121211221211122121112221111221221121112222221122122111111111111111111", "positions_angstrom": [[2.89, 8.423, 5.773], [7.888, 6.806, 6.122], [8.286, 2.009, 7.1], [9.665, 8.575, 5.625], [4.387, 8.602, 5.198], [8.818, 2.642, 11.316], [6.776, 9.222, 8.655], [4.215, 3.728, 9.504], [0.723, 4.293, 12.963], [8.072, 8.752, 7.791], [9.65, 7.872, 12.572], [9.606, 6.341, 13.138], [1.938, 3.24, 6.84], [5.76, 2.06, 10.539], [9.98, 5.43, 10.756], [8.658, 5.123, 9.828], [1.843, 8.073, 8.314], [3.144, 2.26, 6.361], [6.973, 7.396, 11.036], [1.388, 6.0, 6.315], [3.746, 8.919, 16.87], [4.971, 0.527, 5.608], [0.694, 8.077, 12.006], [1.742, 9.541, 5.416], [8.512, 3.488, 9.949], [8.966, 5.626, 8.31], [6.365, 8.084, 9.708], [9.917, 4.98, 12.336], [0.643, 9.047, 7.773], [0.4, 2.81, 6.536], [0.684, 1.226, 10.04], [2.182, 4.626, 6.077], [3.236, 9.102, 11.878], [7.385, 5.886, 10.558], [7.006, 9.18, 5.363], [5.868, 2.868, 6.052], [1.496, 6.551, 7.847], [10.315, 5.756, 6.018], [1.781, 8.927, 11.144], [7.104, 0.038, 9.534], [8.16, 8.385, 6.197], [6.605, 0.749, 10.906], [7.882, 1.375, 11.674], [10.125, 0.452, 6.146], [8.85, 5.644, 6.686], [2.178, 1.888, 10.199], [0.329, 9.528, 6.235], [2.163, 8.053, 9.854], [4.987, 1.571, 8.112], [10.307, 2.011, 11.161], [2.864, 5.834, 13.421], [9.874, 1.693, 7.117], [0.984, 10.228, 10.589], [5.684, 10.262, 11.772], [2.157, 7.042, 5.338], [5.765, 7.703, 12.164], [4.802, 9.067, 12.431], [2.378, 4.419, 11.063], [8.381, 8.076, 11.549], [5.635, 9.435, 7.528], [4.702, 1.822, 6.519], [6.578, 3.609, 8.414], [3.113, 8.473, 7.39], [2.333, 4.516, 12.695], [9.544, 8.854, 13.8], [1.97, 3.516, 8.425], [2.678, 3.411, 9.853], [10.328, 1.296, 8.602], [8.047, 4.34, 6.222], [5.417, 2.753, 9.146], [7.188, 3.207, 6.944], [5.518, 9.542, 5.915], [3.425, 2.08, 20.898], [10.424, 0.609, 22.291], [10.394, 9.853, 18.566], [6.921, 2.079, 20.902], [5.17, 4.566, 22.667], [5.176, 7.008, 22.718], [5.094, 0.741, 18.737], [5.177, 9.816, 22.664], [8.773, 3.828, 12.432], [8.565, 2.873, 14.861], [8.971, 5.829, 18.232], [3.464, 10.145, 18.614], [3.85, 6.538, 18.317], [10.414, 4.515, 18.593], [10.422, 4.607, 20.71], [10.419, 7.33, 20.905], [10.43, 9.858, 20.706], [6.868, 0.978, 16.879], [1.677, 9.813, 22.661], [3.242, 4.67, 18.535], [3.422, 4.608, 20.712], [3.052, 9.9, 15.203], [10.423, 2.082, 20.904], [7.081, 4.596, 18.652], [9.937, 8.636, 16.741], [3.423, 7.328, 20.908], [8.671, 4.567, 22.666], [5.185, 8.699, 19.019], [6.927, 7.326, 20.899], [1.711, 2.094, 17.357], [8.326, 7.359, 17.151], [1.734, 3.314, 19.069], [1.677, 1.755, 22.714], [3.426, 0.609, 22.289], [4.198, 4.536, 14.877], [8.669, 7.011, 22.725], [8.79, 0.641, 18.476], [7.842, 6.211, 15.562], [6.742, 8.76, 16.872], [3.429, 9.853, 20.707], [6.923, 5.86, 22.294], [8.671, 3.197, 21.193], [1.38, 0.417, 14.362], [8.817, 0.298, 15.25], [1.438, 5.685, 18.184], [-0.044, 3.113, 17.095], [6.922, 0.611, 22.293], [8.672, 8.446, 21.19], [1.748, 0.758, 18.842], [1.67, 4.563, 22.666], [8.677, 9.82, 22.658], [5.183, 3.81, 18.891], [7.249, 4.273, 15.092], [1.672, 8.444, 21.19], [8.642, 8.621, 18.993], [1.648, 8.727, 18.998], [5.812, 5.001, 13.783], [5.171, 1.76, 22.72], [5.172, 3.199, 21.192], [5.176, 8.445, 21.191], [1.667, 7.005, 22.72], [6.924, 9.856, 20.709], [10.418, 5.859, 22.296], [6.874, 10.229, 18.501], [8.677, 3.423, 19.187], [1.674, 3.197, 21.19], [3.42, 5.858, 22.297], [7.514, 3.63, 17.006], [8.671, 1.759, 22.72], [6.924, 4.604, 20.711], [8.685, 1.888, 16.638], [5.482, 3.32, 15.617], [0.338, 0.539, 16.792], [5.077, 7.497, 17.326], [10.432, 9.856, 15.232], [3.162, 0.852, 16.575], [1.44, 2.158, 13.664], [2.017, 7.358, 17.835], [6.552, 6.445, 18.008], [1.618, 8.561, 15.205], [3.027, 3.308, 13.528], [5.387, 2.173, 17.217], [5.946, 6.786, 14.231], [4.7, 6.443, 15.76], [4.637, 9.327, 14.012], [3.016, 3.74, 16.735], [1.754, 7.129, 14.067], [7.028, 10.22, 15.53]]}, "run_times": ["melt and quench of 2 cells with the learned potential PET-MAD, 64 runs (160 atoms): 2,686 to 5,239 s each on 4 vCPUs (AMD EPYC, Intel Xeon).", "r²SCAN relaxation, 127 runs (160 atoms): 99 to 911 s each on 16 vCPUs (AMD EPYC, Intel Xeon).", "HSE06 single point, 3 runs (160 atoms): 622 to 738 s each on 16 vCPUs (Intel Xeon)."]}